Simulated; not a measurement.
{"formula": "BaYCuSe3", "space_group": "Cmcm", "property": "spin–orbit splittings at the band edges", "method": {"name": "r²SCAN with spin–orbit coupling", "program": "dft", "known_error": "In our tests on 11 semiconductors with no atom heavier than tellurium, r²SCAN's split-off energies were typically 5% under the measured ones (in Carrier and Wei, arXiv:cond-mat/0403409), while its gaps are usually too narrow, and its spin splittings have had only one test against measurement (Sakano et al., arXiv:1205.3005)."}, "notes": ["The bands, and so the gap, were made self-consistent with spin–orbit coupling, with no atom moved.", "The crystal has an inversion, which with time reversal keeps every level twofold, so no band's spins are split.", "Coordinates of k are in the reciprocal axes of the conventional cell.", "The remaining notes are on the crystal's structure and ground state.", "r²SCAN+rVV10 puts Cu's and Ag's filled d levels too high, so such a compound's gap is typically 0.6 to 1.1 eV too narrow, and can close."], "values": {"r²SCAN_gap_without_the_coupling_eV": 1.22, "r²SCAN_gap_with_the_coupling_eV": 1.17, "valence_top_at": "Γ", "conduction_bottom_at": "zone-boundary point k = (0, 1, 0)", "valence_split_off_energy_eV": 0.21, "valence_spin_splitting_meV": 0, "valence_spin_splitting_coefficient_α_eV_Å": 0, "conduction_spin_splitting_meV": 0, "conduction_spin_splitting_coefficient_α_eV_Å": 0}, "structure": {"cell": {"a": 4.147, "b": 13.908, "c": 10.593}, "sites": [["Ba", "4c", 0, 0.2538, 0.25], ["Y", "4a", 0, 0, 0], ["Cu", "4c", 0, 0.533, 0.25], ["Se", "4c", 0, 0.9321, 0.25], ["Se", "8f", 0, 0.3649, 0.5617]], "relaxed_in": "r²SCAN+rVV10", "starting_structure": "a calculated one from the Materials Project"}, "ground_state": {"method": "r²SCAN+rVV10", "program": "dft", "energy_above_hull_meV_per_atom": 0, "magnetic_order": "none"}, "notes_on_the_results": {"notes": ["Without the coupling, the valence edge at Γ has three levels within 171 meV. With it, the second pair of levels there lies 99 meV lower than the first, and the third 290 meV lower. That fits one threefold level which the crystal field has split, with a split-off energy of 206 meV, though the levels' orbitals weren't examined.", "Without the coupling, the conduction edge isn't a threefold level that lies clear of the other bands, so it gets no split-off energy."]}, "run_times": {"this_property": ["r²SCAN single point, 2 runs (12 atoms): 8 s (48 k-points) and 21 s (144 k-points) on 4 vCPUs (AMD EPYC).", "r²SCAN single point with band energies, 2 runs (12 atoms, 48 k-points): 10 s (bands at 8 k-points) and 19 s (bands at 52 k-points) on 4 vCPUs (AMD EPYC).", "r²SCAN+SOC single point with band energies (12 atoms, 48 k-points, with a search for the band edges): 2.7 min on 16 vCPUs (AMD EPYC).", "Together these used 47 vCPU-minutes."]}}